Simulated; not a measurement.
{"formula": "Cu2AuAl", "space_group": "Pmmn", "property": "optical response and colour of a metal", "method": {"name": "r²SCAN", "program": "our DFT code", "known_error": "In our tests on 21 metals, its reflectance near 633 nm missed the measured one by 4 percentage points in the median, but by 19 to 28 in copper, TiN and AuAl₂, and in an earlier test by 38 in VN."}, "notes": ["The spectrum is that of independent particles, without local fields or spin–orbit coupling. The free electrons' damping isn't calculated, but taken as 0.1 eV. The transitions between bands are smeared by 0.1 eV, and their lifetimes, which would smooth peaks and dips, are left out.", "A reflectance is a flat surface's at normal incidence, and the colour is that of its mirror reflection in daylight. They and ε are means over polarisations. The film is free-standing and has that mean ε, and the sunlight is AM1.5G. The sphere is far smaller than the wavelength, and a value for a range is a mean over photon energy. The dip is the lowest clear local minimum from 390 to 750 nm, and its place is only rough.", "r²SCAN puts the filled d bands of Cu and Au too high, so any transitions from them begin too low, in a true metal by some tenths of an eV.", "The lowest plasmon is taken as the first energy at which ε₁ rises through zero with an ε₂ under 2, or under 5 if that zero is sharp. The strongest peak of energy loss can lie far higher. Over 8 eV ε₁ often grazes zero, so the plasmon can be many eV wide, and another zero could have counted. Its energy hasn't been tested against measurement."], "values": {"unscreened_plasma_energy_of_free_electrons_eV": 7.49, "least_unscreened_plasma_energy_over_polarisations_eV": 6.69, "polarisation_of_plasmon_and_onset": "along a", "lowest_plasmon_eV": 14.57, "interband_onset_eV": null, "reflectance_percent": {"450 nm": 39, "550 nm": 67, "633 nm": 80, "650 nm": 81}, "permittivity_at_633_nm": {"ε1": -15, "ε2": 8.1}, "dip_in_reflectance": {"wavelength_nm": 450, "reflectance_percent": 39}, "interband_ε2": {"0.5 eV": 35, "0.75 eV": 45, "1 eV": 34, "1.25 eV": 26, "1.5 eV": 17, "2 eV": 6.9, "3 eV": 12, "5 eV": 5.9}, "plasmonic_quality_−ε1/ε2_at_633_nm": 1.9, "colour_CIELAB": {"L*": 85, "a*": 5, "b*": 26, "C*": 26}, "sunlight_absorbed_by_an_opaque_piece_percent": 26, "daylight_through_a_10_nm_film_percent": 46, "width_of_hyperbolic_range_eV": 0.0, "absorption_of_a_small_sphere_in_water_um2_per_um3": {"400 to 700 nm": 24, "700 to 1350 nm": 2.4}, "mean_interband_ε2_from_800_to_2500_nm": 32}, "structure": {"origin_choice": 2, "cell": {"a": 4.317, "b": 5.314, "c": 4.742}, "sites": [["Cu", "4e", 0.25, 0.0026, 0.1477], ["Au", "2a", 0.25, 0.25, 0.6468], ["Al", "2b", 0.25, 0.75, 0.6759]], "relaxed_in": "r²SCAN", "starting_structure": "a guess, made by putting other elements into another crystal's structure, and relaxing or resizing it with learned potentials"}, "ground_state": {"method": "r²SCAN", "program": "our DFT code", "energy_above_hull_meV_per_atom": 0, "magnetic_order": "none"}, "notes_on_the_results": {"notes": ["The free electrons' plasma energy is 7.49 eV (8.6 along a, 7.1 along b and 6.7 along c). The plasmon is given for light polarised along a, where the crystal conducts best. With the transitions between bands, the lowest plasmon lies at 14.57 eV, where that polarisation's ε₁ rises through zero and ε₂, with the free electrons' part, is 1.4.", "Up to 8 eV, the mean ε₂ of the transitions between bands has local peaks of 46 at 0.8 eV and 13 at 3.1 eV. For light polarised along a, the ε₂ of the transitions between bands is already over 1 at 0.3 eV, the lowest energy that is looked at, so no onset is given. A clear window, in which it stays under 1 just above the plasmon, is looked for only where the plasmon lies under 5 eV.", "At 633 nm, depending on the polarisation, it reflects 85% along a, 80% along b and 75% along c, a contrast of 10 points.", "Between 0.5 and 5 eV, a small sphere of it in water absorbs with its most prominent peak at 2.43 eV, where its cross-section for each volume is 40 μm² per μm³ and ε is −4.1 + 6.2i for the polarisation that absorbs most. By 5 eV that cross-section has risen further, to 87. The sphere's plasmon needs ε₁ near −3.5 and a small ε₂.", "From 2.61 eV to 3.15 eV, ε₁ is negative for one polarisation and positive for another. But to count as hyperbolic it has to be larger in size than ε₂ in both, and no such range is 0.05 eV wide. Within that stretch it comes nearest at 2.70 eV, where ε is −1.6 + 7.5i along a, −0.59 + 8.7i along b and 1.7 + 7.6i along c.", "The remaining notes are on the crystal's structure and ground state.", "An estimate puts this formula's other structure higher. It rests on a stored DFT result in VASP's r²SCAN, shifted by a fit to the scale of our DFT code's r²SCAN. Only the shift depends on a structure that a learned potential relaxed."]}, "run_times": {"this_property": ["Our DFT code, r²SCAN single point with independent-particle optics (8 atoms, 560 k-points, 280-point k-mesh for the optics, 97 bands, k·p interpolation between the k-points): 71 s on 4 vCPUs (AMD EPYC)."]}}